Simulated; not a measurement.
{"property": "adsorption energy", "adsorbate": "Cl2", "adsorbate_name": "chlorine", "adsorbate_formula": "Cl2", "surface": "bare monoclinic HfO₂(001)", "series": ["Adsorption of chlorinating gases on bare monoclinic HfO₂(001), changing the gas", "Adsorption of Cl2 on monoclinic HfO₂(001), changing how the surface is ended"], "definition": "The energy of the slab with one adsorbate, less those of the relaxed clean slab and the free adsorbate, so that a negative one means binding. It has no zero-point, thermal or spin–orbit term.", "method": "Plane-wave PAW DFT, with a dipole correction and Gaussian smearing of 0.01 eV, extrapolated to none. r²SCAN+rVV10 relaxed the slabs at a cutoff of 570 eV with the Γ point. rev-vdW-DF2, RPBE-D3, HSE06-D3 and ωB97M-V are self-consistent single points on those structures, at 510 eV (570 for ωB97M-V). D3 is the dftd3 library's, with zero damping for RPBE and Becke–Johnson damping for HSE06. The free adsorbate is in a box, at Γ. The DFT code's cutoffs are the middle of a smooth edge, and its single points have its search for lower electronic states. The slab's runs have no spin, and that with the adsorbate was tested for a magnetic state.", "slab": "The slab was cut from the bulk crystal, with 4 trilayers, of which the lowest is held. Its back is bare and relaxed. Its cell has 64 O and 32 Hf, and one adsorbate on one side, which is 0.95 per nm².", "search": "The learned potential PET-MAD with D3 proposed poses from 80 starts and 24 further moves, and a second search proposed other sites for a product. DFT took a few steps in 12 trials, and went on to relax 5. The search was for the whole molecule, and didn't look for its reactions, whose products may lie much lower. Starts were put in contact, so a barrier may lie between the gas and a structure here.", "known_errors": "Against 25 measured energies of small molecules on bare MgO, TiO₂ and ZnO, r²SCAN+rVV10 passed our check. It missed them by 0.12 eV on average (20% of their mean), always binding too strongly, and changes between like cases by 0.08 eV (23%). The other methods' errors in the energies were 9% in rev-vdW-DF2, 17% in RPBE-D3, 24% in HSE06-D3 and 19% in ωB97M-V. None of those adsorbates had Cl, so this case counts as unchecked. In 76 adsorptions of molecules on silicon and, less often, its oxide and nitride, mostly weak ones, the mean differences from our values corrected to CCSD(T) were 8% (0.05 eV) for r²SCAN+rVV10, 10% for rev-vdW-DF2, 12% for ωB97M-V, 15% for RPBE-D3 and 17% for HSE06-D3. In 70 random cases, two searches that were at least as thorough as this one differed by over 0.05 eV in five (by up to 1.2 eV, or about 50%), and in a sixth only one of them found a minimum with the molecule whole. So a lower structure is missed in a few per cent or more. In 25 cases, 1.3 to 2 times the area moved the energy by 0.02 eV on average (1%), and 0.19 at most. In 27 cases on nine crystalline faces, a slab half as thick again moved it by 0.01 eV on average (1%) and 0.08 at most, but on rutile TiO₂(110) the thickness moved it by up to 0.3 eV (12%).", "notes": ["The energies here count from a higher, metastable form."], "doubts": ["Some of these results are doubtful; see the notes after them."], "adsorption_energy_eV": {"r²SCAN+rVV10": -1.01, "rev-vdW-DF2": -0.84, "RPBE-D3": -0.57, "HSE06-D3": -0.77, "ωB97M-V": -0.55}, "agreement": "The 5 functionals agree on the sign. They span 0.46 eV, or 46% of r²SCAN+rVV10's value.", "lower_product_from_another_start": {"about": "So in r²SCAN+rVV10 the whole adsorbate is at best metastable. The barrier to this wasn't calculated and may be high, and other products may lie lower.", "binding": "It is split into Cl (bonded to the surface's Hf) and Cl (bonded to the surface's O). Within the adsorbate 1 Cl–Cl bond opened. Within the slab 1 Hf–O bond opened and 1 Hf–O bond formed.", "energy_from_the_same_zero_eV": {"r²SCAN+rVV10": -2.4, "rev-vdW-DF2": -1.92, "RPBE-D3": -1.67, "HSE06-D3": -2.43, "ωB97M-V": -2.31}}, "in_r²SCAN+rVV10": {"geometry": {"about": "A bond here is a distance within 0.4 Å of the sum of two covalent radii, or 0.3 Å with H.", "binding": "1 of its Cl is bonded to 1 Hf of the surface; 1 of its Cl is bonded to 1 Hf and 1 O of the surface. Within the slab 1 Hf–O bond opened.", "bonds_to_the_surface": {"adsorbate Cl to surface Hf (which had bonds to 5 O)": {"ang": [2.58, 2.92], "bond_index_ICOBI": [0.51, 0.17]}, "adsorbate Cl to surface O (which had bonds to 2 Hf)": {"ang": [1.89], "bond_index_ICOBI": [0.57]}}, "height_of_its_lowest_Cl_over_the_outermost_O_ang": 1.22, "its_most_changed_bonds_free_and_adsorbed_ang": {"Cl–Cl": [[1.99, 2.389]]}, "largest_move_in_the_slab_but_for_H_ang": {"O": 0.51}, "shortest_distance_to_its_periodic_images_ang": 8.46}, "parts_of_the_energy_eV": {"straining_the_slab": 1.33, "straining_the_adsorbate": 0.89, "joining_the_two_in_those_shapes": -3.23}, "rVV10's_term_within_the_whole_eV": -0.26, "bader_charges_e": {"net_on_the_adsorbate's_atoms": -0.39, "at_its_closest_bonds_before_and_after": {"surface Hf (which had bonds to 5 O)": [2.65, 2.66], "adsorbate Cl": [0.0, -0.42], "surface O (which had bonds to 2 Hf)": [-1.3, -1.03]}}, "dipole_of_the_free_adsorbate_debye": 0.0, "shift_of_the_vacuum_level_on_adsorption_eV": 0.06, "vibrations": {"about": "Harmonic and unscaled. The slab is fixed but for atoms bonded to the adsorbate (unless 6.5 or more times as heavy as their partner), so some modes are partly the slab's. The zero-point change is with all of it fixed. The adsorbed list has only modes with over 12% of their kinetic energy on the adsorbate, so it may lack the Cl–O stretching against the surface, in which mostly the slab's lighter atom moves. Modes against the surface are rough, and those under 100 cm⁻¹ aren't listed.", "free_per_cm": [554], "adsorbed_per_cm": [381, 342, 301, 218, 197, 178, 169, 140, 104], "change_of_zero_point_energy_on_adsorption_eV": 0.04}, "structure": {"about": "In Å, from the slab's nearest atom, with z along the outward normal.", "cell_ang": [[10.179, 0.0, 0.0], [0.0, 10.368, 0.0], [0.0, 0.0, 27.0]], "adsorbate": ["Cl 0.68 1.45 1.00", "Cl 1.56 3.46 1.95"], "nearest_atoms_of_the_slab": ["O 0.00 0.00 0.00", "Hf 1.55 3.73 -0.61", "Hf -1.16 1.50 -1.18", "O 0.10 5.08 -0.18", "O 3.34 2.62 -0.43", "O 0.56 2.50 -1.94", "Hf 1.30 -1.33 -0.99", "O 2.57 -0.02 -1.68", "O -2.42 2.70 -0.33", "O 0.22 -0.31 -2.64", "O -0.02 5.09 -2.82"]}}, "orbital_levels_from_the_vacuum_eV": {"about": "A thin slab's edges differ from a thick crystal's, and may be those of either face. An empty level within 1.2 eV of the vacuum is left out.", "r²SCAN+rVV10": {"clean_slab_over_the_whole_zone": {"highest_filled": -7.39, "lowest_empty": -3.16}, "free_adsorbate": {"highest_filled": -7.58, "lowest_empty": -4.12}, "with_the_adsorbate_on_the_mesh": {"highest_filled": -7.34, "lowest_empty": -4.54, "shares_of_those_on_the_adsorbate": [0.11, 0.64]}}, "HSE06": {"clean_slab_over_the_whole_zone": {"highest_filled": -8.09, "lowest_empty": -2.76}, "free_adsorbate": {"highest_filled": -8.32, "lowest_empty": -3.57}, "with_the_adsorbate_on_the_mesh": {"highest_filled": -8.04, "lowest_empty": -4.1, "shares_of_those_on_the_adsorbate": [0.14, 0.63]}}}, "notes_on_the_results": {"doubts": ["It counts as whole, but has 1 Cl–Cl bond stretched by over 18%, and so has gone part of the way to a reaction."]}, "runs_below": "They are those on the slab with its adsorbate, and any that ran out of memory. The references' had like inputs, and are left out with their warnings. The first steps were stopped after six on purpose, which the DFT code can call a failure.", "run_times": ["search for poses with the learned potential PET-MAD-S 1.6.0 and D3 (98 atoms): 402 s on 16 vCPUs (Intel Xeon).", "r²SCAN+rVV10 first steps from several poses in the DFT code, 4 runs (98 atoms): 153 to 302 s each on 8 vCPUs (AMD EPYC, Intel Xeon).", "r²SCAN+rVV10 relaxation, 4 runs (98 atoms): 73 to 232 s each on 8 vCPUs (AMD EPYC, Intel Xeon).", "relaxations with a learned potential, and not DFT (98 atoms): 16 s on one shared H100.", "r²SCAN+rVV10 forces at displaced structures, for vibrations, in the DFT code (98 atoms): 610 s on 8 vCPUs (AMD EPYC).", "r²SCAN+rVV10 single point, 2 runs (98 atoms): 200 to 388 s each on 8 vCPUs (AMD EPYC, Intel Xeon).", "rev-vdW-DF2 and RPBE single points, 2 runs (98 atoms): 41 to 74 s each on 8 vCPUs (Intel Xeon).", "HSE06 single point, 2 runs (98 atoms): 430 to 866 s each on 8 vCPUs (AMD EPYC, Intel Xeon).", "ωB97M-V single point, 2 runs (98 atoms): 2,667 to 4,850 s each on 8 vCPUs (AMD EPYC, Intel Xeon)."]}